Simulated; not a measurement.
{"formula": "HgBePO4", "space_group": "Pna2_1", "property": "electric field gradients and quadrupole couplings", "method": {"name": "r²SCAN", "program": "dft", "known_error": "These runs use's own PAW data, which differ from the ground state's."}, "notes": ["The gradients are for atoms at rest. Vzz is the tensor's principal value of largest size. A coupling is the size of eQVzz/h, for the isotope's tabulated quadrupole moment Q (Stone, IAEA, INDC(NDS)-0833, 2021). A site's number counts its element's sites in the structure's order.", "Spin–orbit coupling is left out, which can move the gradients at and beside Hg. In our tests it moved some heavy elements' by next to nothing, and Bi's in Bi₂Se₃ by over half.", "We haven't compared a gradient at Hg with measurement, so the known error doesn't cover it."], "caution": "Some of these results are doubtful; see the notes after them.", "values": {"sites": {"Hg": {"Vzz_1e21_V_per_m2": 20.1, "asymmetry": 0.57, "Vzz_axis": "at 88° to its shortest bond (to O)", "isotope": "201Hg", "quadrupole_coupling_size_MHz": 188, "highest_NQR_line_MHz": 99.1}, "Be": {"Vzz_1e21_V_per_m2": 0.09, "asymmetry": 0.32, "isotope": "9Be", "quadrupole_coupling_size_MHz": 0.12, "highest_NQR_line_MHz": 0.061}, "P": {"Vzz_1e21_V_per_m2": 0.99, "asymmetry": 0.42}, "O1": {"Vzz_1e21_V_per_m2": 8.87, "asymmetry": 0.15, "isotope": "17O", "quadrupole_coupling_size_MHz": 5.49, "highest_NQR_line_MHz": 1.64}, "O2": {"Vzz_1e21_V_per_m2": 8.88, "asymmetry": 0.25, "isotope": "17O", "quadrupole_coupling_size_MHz": 5.5, "highest_NQR_line_MHz": 1.63}, "O3": {"Vzz_1e21_V_per_m2": 8.72, "asymmetry": 0.59, "isotope": "17O", "quadrupole_coupling_size_MHz": 5.4, "highest_NQR_line_MHz": 1.53}, "O4": {"Vzz_1e21_V_per_m2": 8.92, "asymmetry": 0.71, "isotope": "17O", "quadrupole_coupling_size_MHz": 5.52, "highest_NQR_line_MHz": 1.53}}}, "structure": {"cell": {"a": 9.58, "b": 7.636, "c": 4.663}, "sites": [["Hg", "4a", 0.0703, 0.0566, 0], ["Be", "4a", 0.1303, 0.3608, 0.4882], ["P", "4a", 0.1682, 0.5669, 0.985], ["O", "4a", 0.0337, 0.6704, 0.9379], ["O", "4a", 0.1682, 0.3941, 0.8179], ["O", "4a", 0.1906, 0.5254, 0.3055], ["O", "4a", 0.2071, 0.18, 0.3845]], "relaxed_in": "r²SCAN", "starting_structure": "a guess, made by putting other elements into another crystal's structure, and relaxing or resizing it with learned potentials"}, "ground_state": {"method": "r²SCAN", "program": "dft", "energy_above_hull_meV_per_atom": 6, "magnetic_order": "none"}, "notes_on_the_results": {"notes": ["At Be, P, O1, O2, O3 and O4, a coarser mesh of k-points may change the gradient by up to a quarter, or by 0.04 × 10²¹ V/m² where it is small.", "The remaining notes are on the crystal's structure and ground state.", "The ground state's bands, in r²SCAN, touch or overlap only slightly, and that functional can close a real gap."]}, "run_times": {"this_property": ["r²SCAN single point with electric field gradients (28 atoms, 280 k-points): 2.1 min on 4 vCPUs (Intel Xeon).", "r²SCAN single point with electric field gradients on a coarser k-mesh as a check (28 atoms, 144 k-points): 82 s on 4 vCPUs (Intel Xeon).", "Together these used 14 vCPU-minutes."]}}